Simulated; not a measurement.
{"formula": "Zr5Si3", "space_group": "P6_3/mcm", "property": "sound speeds, the Debye temperature, and rough estimates of the thermal conductivity", "method": {"name": "Christoffel's equation for sound, starting from the crystal as relaxed in PBE+D3", "program": "dft", "run_in": "PBE+D3", "by_quantity": ["Debye temperature, longitudinal speed of sound, transverse speed of sound: PBE+D3, from the elastic constants"], "in_general": "The elastic constants, from strained cells in the ground state's own method, give the speeds and the Debye temperature. Cahill's model gives the conductivity of a glass, and Slack's formula a rough one for the crystal, with no scattering calculated and the anharmonicity guessed from Poisson's ratio. In our test on 51 measured crystals, with r²SCAN's elastic constants, Slack's was typically off by a factor of 2.6, either way. The ground state's own program gives the stresses. Our own scripts fit the elastic constants to them, and apply the published formulas."}, "structure": {"cell": {"a": 7.918, "c": 5.501}, "sites": [["Zr", "4d", "1/3", "2/3", 0], ["Zr", "6g", 0.2519, 0, 0.25], ["Si", "6g", 0.6098, 0, 0.25]], "relaxed_in": "PBE+D3", "starting_structure": "a measured one from the Crystallography Open Database"}, "values": {"longitudinal_sound_speed_of_a_polycrystal_in_km/s": 6.55, "shear_sound_speed_of_a_polycrystal_in_km/s": 3.88, "Debye_mean_of_the_sound_speeds_in_km/s": 4.29, "highest_sound_speed_in_any_direction_in_km/s": 6.8, "lowest_sound_speed_in_any_direction_in_km/s": 3.72, "acoustic_impedance_of_a_polycrystal_in_MRayl": 39.4, "Debye_temperature_from_the_elastic_constants_in_K": 482, "least_lattice_thermal_conductivity_at_300_K_by_Cahill's_model_in_W/(m_K)": 0.97, "lattice_thermal_conductivity_at_300_K_by_Slack's_formula_in_W/(m_K)": null}, "notes_on_the_results": {"notes": ["Sound, from the elastic constants by the DFT code's PBE+D3: in a polycrystal 6.55 km/s lengthwise and 3.88 in shear, from a bulk modulus of 138 GPa, a shear modulus of 90.3 GPa and a density of 6.01 g/cm³. Its acoustic impedance is 39.4 MRayl.", "The three waves' speeds in km/s are 6.80, 3.87 and 3.72 along a; 6.52, 3.72 and 3.72 along c. Over all directions they range from 3.72 to 6.80.", "Debye temperature: 482 K, from a mean speed of 4.29 km/s, which is over the single crystal's directions and weights the slowest waves most.", "Cahill's model gives 0.97 W/(m K) at 300 K for the conductivity that its lattice would have as a glass, which is roughly the least that it could have.", "In PBE+D3 it is a metal, whose electrons carry and scatter heat, so Slack's estimate is left out."]}, "run_times": {"this_calculation": ["PBE+D3 relaxation in a fixed cell for the elastic constants, 4 runs (16 atoms, 972 k-points): from 13 s (3 steps) to 92 s (5 steps) on 16 vCPUs (AMD EPYC), summing to 2.9 min."]}}